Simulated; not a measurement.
{"formula": "Eu2O2(SO4)", "space_group": "C2/c", "property": "relaxed structure and ground state", "method": {"name": "BEEF-vdW", "program": "VASP 6.6.1", "in_general": "The crystal is relaxed with density functional theory in VASP, a plane-wave PAW code, using BEEF-vdW, a nonlocal van der Waals functional that was trained on molecules, solids and surfaces, with spin. DFT starts from a learned potential's guess (PET-MAD or PET-OMat) where that lies near the starting structure, and from the starting structure too where the guess goes far. A few collinear magnetic orders are tried wherever a moment survives, and the relaxation keeps the starting symmetry unless such an order lowers it. All this is at 0 K, for perfectly ordered crystals, without zero-point energy, spin–orbit coupling or a Hubbard U. VASP gives the energies, forces and stresses, and our own optimiser moves the atoms and the cell, with the stress corrected for the finite cutoff.", "caveats": ["The ground state's runs didn't search the filling of the open d or f shell, so a state of lower energy, perhaps with a gap, may have been missed."]}, "notes": ["Eu's 4f electrons are in the valence. Functionals often place such levels poorly, and we haven't tested BEEF-vdW on them."], "caution": "Some of these results are doubtful; see the notes after them.", "structure": {"cell": {"a": 13.963, "b": 4.29, "c": 8.356, "beta": 107.86}, "sites": [["Eu", "8f", 0.1685, 0.0093, 0.0834], ["S", "4e", 0, 0.4409, 0.25], ["O", "8f", 0.0006, 0.2362, 0.3953], ["O", "8f", 0.0923, 0.3657, 0.7962], ["O", "8f", 0.2461, 0.4812, 0.6232]], "relaxed_in": "BEEF-vdW", "starting_structure": "a measured one from the Crystallography Open Database", "before_relaxation": {"space_group": "C2/c", "cell": {"a": 13.67, "b": 4.193, "c": 8.139, "beta": 107.46}, "sites": [["Eu", "8f", 0.1698, 0.0046, 0.0847], ["S", "4e", 0, 0.4598, 0.25], ["O", "8f", 0.0003, 0.2309, 0.3951], ["O", "8f", 0.0925, 0.3553, 0.7958], ["O", "8f", 0.2461, 0.4889, 0.6237]]}}, "values": {"volume_Å3_per_atom": 13.23, "density_g_per_cm3": 6.02, "formation_energy_eV_per_atom": -2.288, "band_gap_eV": 0.0, "magnetic_order": "ferromagnetic", "net_spin_moment_μB_per_formula_unit": 12.0, "largest_atomic_spin_moment_μB": 6.16}, "measured": ["Measured at an unlisted temperature: a = 13.670 Å, b = 4.193 Å, c = 8.139 Å and β = 107.46° (Zeitschrift für anorganische und allgemeine Chemie 628, 2171, 2002; COD 1531329). The relaxed volume is 7.0% larger. In the measured cell, the relaxed fractional coordinates put every atom within 0.08 Å of its measured place."], "notes_on_the_results": {"notes": ["Relaxed Eu₂O₂(SO₄): space group C2/c, 18 atoms in the primitive cell, 13.23 Å³ per atom, 6.02 g/cm³", "Neighbours: Eu has 8 O at 2.34 to 2.84 Å [1 more O at 3.22 Å]. S has 4 O (2 at 1.48 and 2 at 1.50 Å). O1 has 1 S at 1.50 Å and 2 Eu at 2.61 Å. O2 has 1 S at 1.48 Å and 2 Eu at 2.77 and 2.84 Å. O3 has 4 Eu at 2.34 to 2.42 Å. The shortest Eu–Eu distance is 3.65 Å.", "Formation energy: −2.288 eV per atom, from distorted bcc Eu (space group Cmme, antiferromagnetic in BEEF-vdW), orthorhombic S₈ (space group Fddd) and O₂ molecules.", "A moment of about 6 μB marks Eu as trivalent, or nearly so. The real trivalent ion has no moment in its ground state, since its orbital moment, which is left out here, cancels its spin. Functionals also tend to put its one empty majority-spin 4f level too low, which can make a gap far too narrow.", "Magnetism: undecided, since the lowest states are too close to rank with confidence. One has opposed spins and no net moment, and the results here are for another, which is ferromagnetic, with a net moment of 12.00 μB per formula unit (μ₀M = 1.174 T). The moments within atomic spheres, whose radii are about 0.4 of each atom's shortest bond and so grow with it, are Eu 6.16, O3 −0.34 μB.", "This is the lowest state found from 11 collinear starts. On the structure relaxed from parallel spins, rougher runs with fewer k-points give the states these energies in meV per Eu, by the share of Eu–Eu pairs that are opposed: parallel, 0; none at 3.65 Å, none at 3.69 Å and all at 4.48 Å, +2.3; half at 3.65 Å, half at 3.69 Å and half at 4.48 Å, +69; all at 3.65 Å, none at 3.69 Å and all at 4.48 Å, +88. With the full k-points, and relaxed only where that promised a gain, the best other state lies 1.0 meV per Eu higher. The list leaves out further states, from +89 up.", "Band gap (BEEF-vdW): none, so it is a metal. The density of states at the Fermi level, averaged over about 0.1 eV, is 0.91 per eV per atom. Its spin polarisation is 100%, in favour of the majority spin. It is a half-metal: the minority spin has a gap of 5.18 eV, with the Fermi level 0.78 eV above the gap's lower edge."], "on_the_method": {"caveats": ["A moment of about 6 μB marks Eu as trivalent, or nearly so. The real trivalent ion has no moment in its ground state, since its orbital moment, which is left out here, cancels its spin. Functionals also tend to put its one empty majority-spin 4f level too low, which can make a gap far too narrow."]}}, "run_times": {"this_calculation": ["VASP, BEEF-vdW single point, 16 runs (spin-polarised): from 93 s (18 atoms, 24 k-points, light settings) to 60 min (18 atoms, 72 k-points, light settings) on 32 vCPUs, summing to 3.9 h.", "The learned potential PET-OMat, finite-difference Hessian to precondition DFT's relaxation (18 atoms): 13 s on 4 vCPUs (AMD EPYC).", "VASP, BEEF-vdW relaxation (18 atoms, 108 k-points, spin-polarised, 4 steps): 15 min on 32 vCPUs (Intel Xeon).", "VASP, BEEF-vdW single point with band energies (18 atoms, 240 k-points, bands at 206 k-points, spin-polarised): 21 min on 32 vCPUs (AMD EPYC).", "Together these used 143 vCPU-hours."]}}